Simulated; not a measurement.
{"formula": "SnO2", "space_group": "P4_2/mnm", "property": "point defect", "of": {"defect": "Ti on Sn's site"}, "method": {"name": "r²SCAN supercell at one k-point, searched from several starting structures in PBEsol, corrected for its size, and set against HSE06's band edges, with the energies of the states that are stable or nearly so from a larger supercell of 144 atoms", "program": "VASP 6.6.1, with our DFT code for the band edges and the permittivity, and pydefect 0.10.1 for the correction", "known_error": "Twenty-nine levels of Ti to Cu, nearly all in tetrahedral semiconductors, were 0.2 eV from measured ones on average, but both in gaps of over 3.5 eV were 0.8 too high, and localised holes were up to 0.8 eV too deep; formation energies were 0.5 eV off for Schottky and Frenkel pairs, nearly all in halides, and a like calculation of neutral oxygen vacancies was 0.8 eV off; those tests had no larger supercell. This method failed a later check on 3d metals on a host atom's site, though it would have passed without the cases in Ge. It missed 8 of 35 measured levels, and we allowed at most a fifth. With each missed one put at a band edge, it was off by 19% of the gap on average, and a guess of mid-gap by 23%. That leaves out 10 more, which it hadn't been run for. Of the 19 in hosts other than Ge it missed 1, and was off by 10%, against that guess's 24%."}, "notes": ["Charges from +2 to −2 were calculated, in a supercell of 72 atoms whose images lie 9.5 Å apart. There, at one mean-value k-point, away from Γ, VASP relaxed 19 defect structures with PBEsol, and then, with r²SCAN, the best at each charge that the defect held. A relaxation stops, often at its first step in the second functional, once it is predicted to gain under 4 meV more in the first or 8 meV in the second, and that gain is counted. One that runs out of steps may have up to 50 meV left. The size correction (after Kumagai and Oba) uses a static permittivity of 9.6 to 11.9 by axis.", "Where Ti has a partly filled d or f shell, its levels are less sure, since r²SCAN misplaces such a shell.", "O₂ is taken as no richer than at 1000 K and 1 bar, and all else is at 0 K.", "An electron that might trap itself beside it wasn't sought. Only the nearest neighbours are listed, so longer bonds may be left out. HSE06 often makes so wide a gap too narrow, by a few tenths of an eV or, in the widest, by over 2 eV, so levels may lie further from one edge or both than is given, and one just inside the true gap may be missed. The edges' error also passes into the formation energies of charged states, and of those with a shallow or localised carrier.", "The remaining notes are on the crystal's structure and ground state.", "The gap of an oxide of Zn, Cd, In or tetravalent Sn in r²SCAN is often half the real one."], "caution": "Some of these results are doubtful; see the notes after them.", "structure": {"cell": {"a": 4.76, "c": 3.201}, "sites": [["Sn", "2a", 0, 0, 0], ["O", "4f", 0.3059, 0.3059, 0]], "relaxed_in": "r²SCAN", "starting_structure": "a measured one from the Crystallography Open Database"}, "values": {"host_band_gap_eV": 2.84, "stable_charges": [1, 0], "transition_levels": [{"charges": "+1/0", "above_valence_band_eV": 0.35, "below_conduction_band_eV": 2.49, "kind": "hole localised at the defect"}], "formation_energy_with_fermi_level_at_valence_band_top_eV": {"+2": 0.22, "+1": 0.01, "0": 0.36}, "formation_energy_with_fermi_level_in_mid_gap_eV": 0.36, "growth_for_these_energies": {"favours_the_defect": "most", "chemical_potentials_from_elements_at_0_K_eV": {"Ti": -4.37, "Sn": 0.0}, "in_equilibrium_with": ["solid TiO₂ from the Materials Project"]}, "unpaired_electrons": {"+1": 1, "0": 0}, "capture_of_a_carrier": {"charge_before": 1, "captures": "electron", "zero_phonon_line_eV": 2.49, "relaxation_energy_eV": 1.01, "mean_phonon_energy_meV": 53, "huang_rhys_factor": 19.0, "classical_barrier_to_nonradiative_capture_eV": 0.55, "emission_peak_if_radiative_eV": 1.49, "emission_width_at_300_K_eV": 0.62}}, "ground_state": {"method": "r²SCAN", "program": "our DFT code", "energy_above_hull_meV_per_atom": 0, "magnetic_order": "none"}, "notes_on_the_results": {"notes": ["Aligned by the mean electrostatic potential, HSE06's valence-band top lies 0.90 eV below r²SCAN's, and its conduction-band bottom 0.15 eV above r²SCAN's, whose gap is 1.80 eV with the supercell's settings. These values leave out spin–orbit coupling, which hardly changes the ground state's gap. Unless it is said below, a deep level stays put while those edges move, so its depth changes by that edge's shift.", "With r²SCAN, VASP also relaxed the states that are stable or nearly so in a larger supercell, of 144 atoms whose images lie 13.5 Å apart, and corrected them likewise. That changed their energies by +0.06 eV at +2, +0.04 eV at +1 with the hole trapped and 0.00 eV at 0. The results include those changes, while the structures, the relaxation that follows a capture and any other state's energy are the first cell's. Counting from the valence-band top, the first cell alone gave (+1/0) at 0.39 eV.", "At the level (+1/0) the hole is localised on a single O (one with 2 Sn and 1 Ti neighbours). Its energy is taken from the orbital that it empties, in the distorted cell with that orbital filled, since r²SCAN would spread it out, and moves with the valence-band top from r²SCAN to HSE06.", "At a charge of 0, it has 6 O at 1.97 to 2.00 Å, where Sn had 6 O at 2.06 Å. At a charge of +1 the defect has the localised hole. 76% of its orbital is on one O. The O's bond to Ti, of 1.97 Å, lengthens by 0.26 Å, and its 2 bonds to Sn, of 2.09 Å, lengthen by 0.06 Å.", "At a charge of +2 it or the atoms near it can rearrange, but the best such structure that was found misses being stable by 0.21 eV where it comes nearest: it has 6 O at 1.85 to 2.15 Å, where Sn had 6 O at 2.06 Å, and lies 0.3 Å off the site, and one O atom has moved 1.0 Å off its site, and two O have formed a bond of 1.51 Å.", "At a charge of +1 the defect can capture an electron from the conduction-band bottom, which frees 2.49 eV. The atoms then move, by 2.4 amu^½ Å in mass-weighted distance, and give 1.01 eV to phonons, so the emission peaks at 1.49 eV. Of that relaxation, 0.30 eV is the correction for the cell's size, mostly for the ions' polarisation beyond it. The motion and its forces are only those within the cell. By the forces that set off that motion, the phonons' mean energy is 53 meV, and so the Huang–Rhys factor is 19. That makes the band 0.54 eV wide at half its height in the cold, and 0.62 eV at 300 K. The two states' parabolas cross 0.55 eV up, which is the classical barrier to capture without light. Any error in HSE06's gap passes into these energies. Stiff modes rule the phonons' mean energy, so the Huang–Rhys factor is a lower bound. This isn't the light of a transition within Ti's own d or f shells, which wasn't calculated. In our tests in GaN, this method's emission peaks were 0.15 to 0.9 eV too low.", "By this method a hole also traps itself in the perfect crystal, by 0.19 eV, so no more than the rest of its depth binds it to the defect.", "This defect has settled charges or levels only in r²SCAN, so no other functional confirms them. The defect wasn't calculated in DD-RSH-CAM.", "Across a series of dopants on Sn's site in this crystal, r²SCAN, HSE06 and DD-RSH-CAM only partly agree on the trend of the levels that all three give as values. Among 12 dopants, 15 pairs of those levels have the same charges and lie at least 5% of the gap apart in some functional, and all three put 10 of these pairs in the same order. That leaves out any level that one of them doesn't settle, on which they may agree less. On whether a dopant can turn positive, negative, both or neither anywhere in the gap, they agree for 8 of the 12 whose stable charges all three give."]}, "run_times": {"this_property": ["Our DFT code, r²SCAN single point (6 atoms, 175 k-points): 2 s on 4 vCPUs (AMD EPYC).", "Our DFT code, HSE06 single point (6 atoms, 175 k-points): 9 s on 16 vCPUs (AMD EPYC).", "Our DFT code, r²SCAN single point with band energies (6 atoms, 250 k-points, bands at 4 k-points): 5 s on 4 vCPUs (AMD EPYC).", "Our DFT code, r²SCAN DFPT Γ-point phonons, permittivity and Born charges with their ground state (6 atoms, 192 k-points, further k-points of its own for the field's response): 4 s on one H100 GPU.", "pydefect, finite-size charge corrections, 21 runs: 2 to 5 s each on 4 vCPUs (AMD EPYC), summing to 59 s.", "Its runs, timed or not, include those on the perfect crystal, and any on an element, but not those behind its hull of competing phases."]}}